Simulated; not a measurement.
{"formula": "NiWO4", "space_group": "P2/c", "property": "electric field gradients and quadrupole couplings", "method": {"name": "r²SCAN+U (U = 2.4 eV on Ni and 3 eV on W)", "program": "our DFT code", "known_error": "In our tests on 74 crystals, none a known magnet or with a U, 83 quadrupole couplings lay typically 10% from the measured ones, but small ones can be far off, and in four salts with nearly degenerate d orbitals Fe's Mössbauer splittings were mostly 1.6 to 3 times too large."}, "notes": ["The gradients are for atoms at rest. Vzz is the tensor's principal value of largest size. A coupling is the size of eQVzz/h, for the isotope's tabulated quadrupole moment Q (Stone, IAEA, INDC(NDS)-0833, 2021). A site's number counts its element's sites in the structure's order.", "Spin–orbit coupling is left out, which can move the gradients at and beside W. In our tests it moved some heavy elements' by next to nothing, and Bi's in Bi₂Se₃ by over half.", "The gradient at Ni is less sure than the known error says. In our repeats of gradients over 0.3 × 10²¹ V/m² that passed our other checks, our DFT code's and VASP's sizes differed by over a quarter at 17 of 48 sites of Ni and 12 of 44 of Ir, against 4% of all others.", "We haven't compared a gradient at W with measurement, so the known error doesn't cover it.", "The gradients are those of the magnetic state, whose order, uneven filling of the orbitals or slight distortion can give a site a gradient or an asymmetry that the structure's symmetry forbids. Where it makes a site's atoms differ, the largest is given. An NQR line leaves out the hyperfine field of that order, which would split it.", "The remaining notes are on the crystal's structure and ground state.", "In our tests on oxides of divalent Mn or Ni, the gap in r²SCAN with a U was mostly too narrow, by up to 1.8 eV.", "r²SCAN+U can choose the wrong magnetic order, or give one to a crystal that really has none."], "values": {"sites": {"Ni": {"Vzz_1e21_V_per_m2": -0.47, "asymmetry": 0.22, "isotope": "61Ni", "quadrupole_coupling_size_MHz": 1.84, "highest_NQR_line_MHz": 0.928}, "W": {"Vzz_1e21_V_per_m2": 18.8, "asymmetry": 0.49}, "O1": {"Vzz_1e21_V_per_m2": -2.58, "asymmetry": 0.2, "Vzz_axis": "at 89° to its shortest bond (to W)", "isotope": "17O", "quadrupole_coupling_size_MHz": 1.6, "highest_NQR_line_MHz": 0.475}, "O2": {"Vzz_1e21_V_per_m2": -4.71, "asymmetry": 0.53, "Vzz_axis": "at 71° to its shortest bond (to W)", "isotope": "17O", "quadrupole_coupling_size_MHz": 2.92, "highest_NQR_line_MHz": 0.833}}}, "structure": {"cell": {"a": 4.611, "b": 5.674, "c": 4.918, "beta": 89.97}, "sites": [["Ni", "2e", 0, 0.1581, 0.25], ["W", "2f", 0.5, 0.6799, 0.25], ["O", "4g", 0.2421, 0.1227, 0.5967], ["O", "4g", 0.2809, 0.392, 0.068]], "relaxed_in": "r²SCAN+U (U = 2.4 eV on Ni and 3 eV on W)", "starting_structure": "a measured one from the Crystallography Open Database"}, "ground_state": {"method": "r²SCAN+U", "program": "our DFT code", "energy_above_hull_meV_per_atom": 0, "magnetic_order": "antiferromagnetic"}, "notes_on_the_results": {"notes": ["By Löwdin's projections, O1's p orbital along the axis of Vzz holds 1.68 electrons, and the two across it 1.64 each on average; O2's p orbital along the axis of Vzz holds 1.74 electrons, and the two across it 1.64 each on average. These counts move charge from anions to cations, so they compare only between sites with like neighbours, and to about 0.03 electron. So small an imbalance says little about the gradient."]}, "run_times": {"this_property": ["Our DFT code, r²SCAN+U single point with electric field gradients (24 atoms, 150 k-points, spin-polarised): 23 s on 16 vCPUs (AMD EPYC).", "Our DFT code, r²SCAN+U single point (24 atoms, 150 k-points, spin-polarised): 26 s on 16 vCPUs (AMD EPYC).", "Together these used 13 vCPU-minutes."]}}